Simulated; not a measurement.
{"formula": "FeNb2VSe10", "space_group": "Pm", "property": "relaxed structure and formation energy", "method": {"name": "r²SCAN+rVV10", "program": "dft", "known_error": "On layered crystals in our tests, it missed measured formation enthalpies by 0.08 eV per atom and volumes by 1.9% on average. Its competing phases and elements may have used any of our builds. Put on one zero, their energies agreed within 0.13 meV per atom in nine of ten, but about one magnetic run in fifty ended in another state."}, "notes": ["The hull is built from a list of measured and predicted phases of these elements, in the same method. Most of those were relaxed by a learned potential and then loosely by DFT, which in a few left the potential's cell as it was.", "In our tests the cohesive energies of 22 transition metals missed by 0.4 eV per atom on average, and a compound carries its elements' errors in proportion.", "The states at the Fermi level are averaged over about 0.1 eV.", "A label such as Nb1 counts that element's sites, in the structure's order.", "Our list of phases has no other structure of this formula, so none was compared.", "Without a U, r²SCAN+rVV10 can turn an insulating sulfide or selenide with moments into a metal, as r²SCAN did GaV₄S₈ in our tests, though most such metals had no gap in HSE06 either.", "r²SCAN+rVV10 can give a metal moments that are too large, or that the real one lacks, and can choose the wrong order."], "caution": "Some of these results are doubtful; see the notes after them.", "structure": {"cell": {"a": 10.473, "b": 3.491, "c": 9.171, "beta": 115.16}, "sites": [["Fe", "1a", 0, 0, 0], ["Nb", "1a", 0.4435, 0, 0.7147], ["Nb", "1b", 0.7179, 0.5, 0.1655], ["V", "1b", 0.1827, 0.5, 0.8914], ["Se", "1a", 0.1728, 0, 0.6825], ["Se", "1a", 0.2548, 0, 0.1064], ["Se", "1a", 0.5941, 0, 0.2819], ["Se", "1a", 0.7144, 0, 0.9497], ["Se", "1a", 0.8446, 0, 0.4002], ["Se", "1b", -0.0085, 0.5, 0.1966], ["Se", "1b", 0.3235, 0.5, 0.4769], ["Se", "1b", 0.4464, 0.5, 0.9305], ["Se", "1b", 0.5722, 0.5, 0.6046], ["Se", "1b", 0.9256, 0.5, 0.7907]], "relaxed_in": "r²SCAN+rVV10", "before_relaxation": {"source": "a calculated one from the Alexandria database", "space_group": "Pm", "cell": {"a": 9.975, "b": 3.486, "c": 10.048, "beta": 111.11}, "sites": [["Fe", "1a", 0, 0, 0], ["Nb", "1a", 0.4727, 0, 0.7519], ["Nb", "1b", 0.7308, 0.5, 0.1626], ["V", "1b", 0.1863, 0.5, 0.9173], ["Se", "1a", 0.1914, 0, 0.7294], ["Se", "1a", 0.253, 0, 0.1035], ["Se", "1a", 0.6005, 0, 0.2789], ["Se", "1a", 0.7438, 0, 0.9693], ["Se", "1a", 0.8552, 0, 0.3724], ["Se", "1b", 0.0081, 0.5, 0.1738], ["Se", "1b", 0.3506, 0.5, 0.5413], ["Se", "1b", 0.4627, 0.5, 0.9477], ["Se", "1b", 0.6056, 0.5, 0.6373], ["Se", "1b", 0.9362, 0.5, 0.8225]]}}, "values": {"formation_energy_eV_per_atom": -0.708, "energy_above_hull_meV_per_atom": 10, "cohesive_energy_eV_per_atom": 4.31, "band_gap_eV": 0.0, "states_at_fermi_level_per_eV_per_atom": 0.33, "unenhanced_sommerfeld_coefficient_mJ_per_K2_per_mol_of_atoms": 0.77, "density_g_per_cm3": 5.92, "volume_Å3_per_atom": 21.68, "magnetic_order": "antiferromagnetic", "kind_of_order_is_decided_in_this_method": true, "net_moment_μB_per_formula_unit": 0.0, "dimensions_of_bonding": 2, "is_polar": true, "nearest_neighbours_Å": {"Se–Se": 2.36, "Fe–Se": 2.42, "V–Se": 2.45, "Nb–Se": 2.63}, "neighbours": {"Fe": "6 Se at 2.42 to 2.83 Å and 2 V at 3.05 Å [FeSe₆ octahedron, uneven bonds, angles 76 to 104°]", "Nb1 and Nb2": "8 Se at 2.63 to 2.76 Å", "V": "6 Se at 2.45 to 2.63 Å and 2 Fe at 3.05 Å [VSe₆ octahedron, angles 79 to 102°]", "Se1": "2 V at 2.56 Å and 1 Nb at 2.72 Å", "Se2": "1 Fe at 2.42 Å and 2 V at 2.50 Å", "Se3, Se5, Se7 and Se9": "1 Se at 2.36 to 2.37 Å and 2 Nb at 2.65 to 2.66 Å", "Se4": "3 Nb (2 at 2.63 and 1 at 2.74 Å) and 1 Fe at 2.83 Å", "Se6": "2 Fe at 2.54 Å and 1 Nb at 2.76 Å", "Se8": "1 V at 2.63 Å and 3 Nb (2 at 2.63 and 1 at 2.74 Å)", "Se10": "1 V at 2.45 Å and 2 Fe at 2.46 Å"}, "shortest_distances_of_other_pairs_Å": {"Fe–Fe": 3.49, "Nb–Nb": 3.49, "V–V": 3.49}, "lowest_mixture_of_other_formulas": [{"formula": "NbVSe5", "space_group": "P2_1/m", "share_of_atoms": 0.5, "formation_energy_eV_per_atom": -0.832, "structure_is_by_analogy": true}, {"formula": "NbSe3", "space_group": "P2_1/m", "share_of_atoms": 0.286, "formation_energy_eV_per_atom": -0.801, "structure_is_from": "the Materials Project"}, {"formula": "FeSe2", "space_group": "Pnnm", "share_of_atoms": 0.214, "formation_energy_eV_per_atom": -0.341, "structure_is_from": "the Materials Project"}], "energy_above_that_mixture_meV_per_atom": 10}, "notes_on_the_results": {"notes": ["DFT reaches this structure both by itself and after a learned potential has taken the relaxation's first steps. No distortion of lower symmetry was looked for, except any that an order of spins or orbitals brings, so the crystal may be unstable against one.", "The crystal's relaxation moved far from the starting structure.", "Through its 6 Se, Fe shares edges with 2 Fe, 2 Nb and 2 V, and a corner with 1 Nb. Through its 8 Se, Nb1 shares faces with 2 Nb, edges with 2 Nb and 2 V, and a corner with 1 Fe. Through its 8 Se, Nb2 shares faces with 2 Nb, edges with 2 Fe and 2 Nb, and a corner with 1 V. Through its 6 Se, V shares edges with 2 Fe, 2 Nb and 2 V, and a corner with 1 Nb.", "The strongest bonds, judged by their lengths, form layers, and the shortest contact between those is Se–Se at 3.31 Å.", "The formation energy is relative to ferromagnetic bcc Fe, bcc Nb, bcc V and trigonal Se."]}, "run_times": {"relaxation_and_ground_state": ["The learned potential PET-OMat, first guess at the structure, which DFT may not use (14 atoms): 7 s on 4 vCPUs (Intel Xeon).", "r²SCAN+rVV10 single point (14 atoms, 36 k-points, spin-polarised): 4.8 min on 16 vCPUs (AMD EPYC).", "r²SCAN+rVV10 relaxation, 16 runs (spin-polarised): from 43 s (14 atoms, 60 k-points, 6 steps) to 14 min (56 atoms, 36 k-points, 14 steps) on 16 vCPUs, summing to 44 min.", "r²SCAN+rVV10 single point (14 atoms, 36 k-points, spin-polarised): 60 s on 4 vCPUs (AMD EPYC).", "r²SCAN+rVV10 single point, 34 runs (light settings): from 14 s (14 atoms, 144 k-points) to 5.0 min (28 atoms, 72 k-points, spin-polarised) on 16 vCPUs, summing to 30 min.", "r²SCAN+rVV10 relaxation, 2 runs (14 atoms, 48 k-points, spin-polarised, 7 steps): 8.3 to 9.1 min each on 16 vCPUs (AMD EPYC).", "r²SCAN+rVV10 single point with band energies (28 atoms, 140 k-points, bands at 140 k-points, spin-polarised): 4.0 min on 16 vCPUs (AMD EPYC).", "Together these used 27 vCPU-hours."]}}